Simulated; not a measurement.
{"formula": "NbGe2", "space_group": "P6_222", "property": "lattice thermal conductivity", "of": {"temperature_K": 600}, "method": {"name": "the phonons' Boltzmann equation with three-phonon, four-phonon and isotope scattering but none by electrons, and wave-like tunnelling between branches, on forces from r²SCAN", "program": "The DFT code, phono3py 4.13 and FourPhonon 1.3, with our own scripts for the force constants", "known_error": "In our test on six metals, against the lattice's part in published calculations that have the electrons' scattering, three came within 15% and three were about 2 to 4 times too high, and four carbides and nitrides that we checked for their high values were 4 to 9 times too high."}, "notes": ["The conductivity is a mean over directions, for the perfect lattice as it is at 0 K, whether or not that survives to this temperature.", "The force constants were fitted to the forces in 100 randomly displaced supercells, without the long-range forces of Born charges, which need a gap.", "In r²SCAN the crystal has no gap, or one of under 0.1 eV. Heat that electrons carry, which is most of a good metal's, is left out, and so is their scattering of phonons. In our test, InAs, InSb and black phosphorus, whose calculated gaps are under 0.1 eV, came within 13% of their measured conductivities. Cu, TiC and θ-TaN came within 15% of the lattice's part in published calculations that have that scattering, but W was 4 times as high. Al was about 2 to 3.5 times as high as published even without it.", "The strongest bonds set the cubic forces' share, which says little of a loosely held atom.", "The carriers' medians are weighted by the heat that each mode carries, and that of the free path needn't be the product of the other two. These medians follow whichever modes still carry the heat, so more scattering can raise them.", "Branches are counted from the lowest at each wavevector.", "The phonons' mesh has 1,089 wavevectors, and a listed mode's share of the heat is that of all its equivalent wavevectors together. The modes nearest Γ also stand for the longer waves that the mesh misses, so their shares, and those of the lowest frequencies, depend on the mesh. The four-phonon rates are sampled at random, so the lifetime and share of a mode that is scattered mostly that way can be far off.", "Tunnelling between branches is in the conductivity, and is left out of the shares of the heat and of the medians. Tunnelling isn't calculated again for any figure in grains, with one isotope or without four-phonon scattering.", "The grains' walls are taken to scatter every phonon.", "The heat capacity and the diffusivity too are the vibrations' alone.", "The supercells' electrons are smeared by 0.2 eV, which weakens any anomaly that comes from the Fermi surface.", "Wavevectors q are in the reciprocal axes of the conventional cell."], "structure": {"cell": {"a": 4.981, "c": 6.773}, "sites": [["Nb", "3c", 0.5, 0, 0], ["Ge", "6i", 0.1633, 0.3266, 0]], "relaxed_in": "r²SCAN", "starting_structure": "a calculated one from the Materials Project"}, "values": {"conductivity_W_per_m_K": 4.9, "conductivity_by_axis_W_per_m_K": {"a": 4.0, "b": 4.0, "c": 6.5}, "isotopically_pure_conductivity_W_per_m_K": 5.1, "conductivity_in_100_nm_grains_W_per_m_K": 3.7, "lattice_thermal_diffusivity_mm2_per_s": 1.9, "isochoric_heat_capacity_MJ_per_m3_K": 2.52, "heat_carriers": {"median_free_path_nm": 18, "median_speed_km_per_s": 3.1, "median_lifetime_ps": 5.8, "percent_of_heat_capacity_that_carries_half_the_heat": 1.3}, "frequency_below_which_heat_is_carried_cm-1": {"50%": 84, "90%": 181}, "percent_of_heat_by_frequency_cm-1": {"0 to 25": 4, "25 to 50": 21, "50 to 75": 18, "75 to 100": 17, "100 to 125": 13, "125 to 150": 9, "150 to 175": 8, "175 to 200": 6, "200 to 225": 3, "over 225": 2}, "percent_of_heat_by_branch": {"1": 20, "2": 20, "3": 28, "4": 3, "5": 2, "6": 2, "7 to 27": 25}, "modes_that_carry_the_most_heat": [{"branch": 3, "at": "q = (1/11, 0, 1/9)", "equivalent_wavevectors": 12, "frequency_cm-1": 54, "speed_km_per_s": 5.9, "lifetime_ps": 17, "percent_of_heat": 6.3}, {"branch": 3, "at": "q = (1/11, 0, 0)", "equivalent_wavevectors": 6, "frequency_cm-1": 42, "speed_km_per_s": 5.8, "lifetime_ps": 14, "percent_of_heat": 3.1}, {"branch": 1, "at": "q = (1/11, 0, 0)", "equivalent_wavevectors": 6, "frequency_cm-1": 26, "speed_km_per_s": 3.7, "lifetime_ps": 33, "percent_of_heat": 3.0}, {"branch": 3, "at": "q = (0, 0, 1/9)", "equivalent_wavevectors": 2, "frequency_cm-1": 38, "speed_km_per_s": 6.8, "lifetime_ps": 30, "percent_of_heat": 2.4}, {"branch": 2, "at": "q = (1/11, 0, 0)", "equivalent_wavevectors": 6, "frequency_cm-1": 26, "speed_km_per_s": 3.5, "lifetime_ps": 28, "percent_of_heat": 2.4}, {"branch": 1, "at": "q = (1/11, 0, 1/9)", "equivalent_wavevectors": 12, "frequency_cm-1": 33, "speed_km_per_s": 3.6, "lifetime_ps": 17, "percent_of_heat": 2.3}, {"branch": 2, "at": "q = (0, 0, 1/9)", "equivalent_wavevectors": 2, "frequency_cm-1": 20, "speed_km_per_s": 3.6, "lifetime_ps": 100, "percent_of_heat": 2.2}, {"branch": 2, "at": "q = (1/11, 0, 1/9)", "equivalent_wavevectors": 12, "frequency_cm-1": 35, "speed_km_per_s": 3.8, "lifetime_ps": 14, "percent_of_heat": 2.2}], "heat_capacity_weighted_anharmonic_linewidth_percent_of_frequency": 0.96, "cubic_forces_at_classical_thermal_displacements_percent_of_harmonic": 20, "four_phonon_percent_of_heat_carrying_phonons_scattering": 15, "tunnelling_percent_of_conductivity": 5}, "ground_state": {"method": "r²SCAN", "program": "dft", "energy_above_hull_meV_per_atom": 0, "magnetic_order": "none"}, "notes_on_the_results": {"notes": ["The conductivity would be 26% higher without four-phonon scattering, and 1% lower in the relaxation-time approximation.", "Our own correction for the longest sound waves, which phono3py's mesh samples poorly, gives 10% of the conductivity.", "A separate calculation of its harmonic spectrum, by frozen waves, found no imaginary mode at its own wavevectors."]}, "run_times": {"this_property": ["Drawing of randomly displaced supercells: 1 s on 4 vCPUs (AMD EPYC).", "r²SCAN single point, 104 runs: from 10 s (27 atoms, 36 k-points) to 1.9 min (45 atoms, 4×4×4 k-mesh) on 16 vCPUs, summing to 61 min.", "phono3py and FourPhonon, phonon Boltzmann transport with three-phonon scattering and randomly sampled four-phonon processes, after a fit of force constants to given forces (9 atoms, 1,089 three-phonon q-points): 2.2 min on 16 vCPUs (AMD EPYC).", "Together these used 17 vCPU-hours."]}}